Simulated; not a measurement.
{"formula": "Ag4PbP10", "space_group": "R3m", "property": "electric field gradients and quadrupole couplings", "method": {"name": "r²SCAN", "program": "dft", "known_error": "In our tests on 74 crystals, 83 quadrupole couplings of various elements lay typically 10% from the measured ones, and within 25% four times in five, though small ones can be far off."}, "notes": ["The gradients are for atoms at rest. Vzz is the tensor's principal value of largest size. A site's number counts its element's sites in the structure's order.", "Spin–orbit coupling is left out, which can move the gradients at and beside Pb. In our tests it moved some heavy elements' by next to nothing, and Bi's in Bi₂Se₃ by over half.", "We haven't compared a gradient at Pb with measurement, so the known error doesn't cover it."], "caution": "The crystal's structure or ground state is in some doubt; see the notes after the results.", "values": {"sites": {"Ag1": {"Vzz_1e21_V_per_m2": -0.89, "asymmetry": 0.0, "Vzz_axis": "along c (towards a neighbouring P)"}, "Ag2": {"Vzz_1e21_V_per_m2": 18.7, "asymmetry": 0.09, "Vzz_axis": "at 76° to its shortest bond (to P)"}, "Pb": {"Vzz_1e21_V_per_m2": -13.0, "asymmetry": 0.0}, "P1": {"Vzz_1e21_V_per_m2": -7.0, "asymmetry": 0.0}, "P2": {"Vzz_1e21_V_per_m2": -9.18, "asymmetry": 0.66}, "P3": {"Vzz_1e21_V_per_m2": -7.55, "asymmetry": 0.09}, "P4": {"Vzz_1e21_V_per_m2": -7.39, "asymmetry": 0.73}}}, "structure": {"cell": {"a": 7.629, "c": 18.952}, "sites": [["Ag", "3a", 0, 0, 0], ["Ag", "9b", 0.1618, 0.8382, 0.2113], ["Pb", "3a", 0, 0, 0.4273], ["P", "3a", 0, 0, 0.8679], ["P", "9b", 0.1548, 0.8452, 0.8287], ["P", "9b", 0.1568, 0.8432, 0.7134], ["P", "9b", 0.1779, 0.8221, 0.34]], "relaxed_in": "r²SCAN", "starting_structure": "a calculated one, made by putting other elements into a structure from the Materials Project or the Crystallography Open Database and relaxing it with the learned potential PET-OMat"}, "ground_state": {"method": "r²SCAN", "program": "dft", "energy_above_hull_meV_per_atom": 0, "magnetic_order": "none"}, "notes_on_the_results": {"notes": ["By Löwdin's projections, Ag1's d orbitals hold 9.80 electrons, and dxy + dx²−y² − (dxz + dyz)/2 − dz² is 0.00, with z along the axis of Vzz; Ag2's d orbitals hold 9.80 electrons, and dxy + dx²−y² − (dxz + dyz)/2 − dz² is −0.05, with z along the axis of Vzz. These counts move charge from anions to cations, so they compare only between sites with like neighbours, and to about 0.03 electron. A positive imbalance makes Vzz more positive, but uneven p orbitals, which aren't counted, often outweigh it.", "The remaining notes are on the crystal's structure and ground state.", "In r²SCAN, a gap as narrow as this crystal's is often half the real one, or less."]}, "run_times": {"this_property": ["r²SCAN single point with electric field gradients (15 atoms, 5×5×5 k-mesh): 31 s on 4 vCPUs (Intel Xeon).", "r²SCAN single point (15 atoms, 5×5×5 k-mesh): 37 s on 4 vCPUs (Intel Xeon).", "Together these used 4.5 vCPU-minutes."]}}